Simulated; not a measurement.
{"formula": "Ba2LaWO6", "space_group": "C2/m", "property": "orbital make-up of the electronic states", "method": {"name": "r²SCAN+U (U = 3 eV on W), with Löwdin's projections of the states", "program": "our DFT code", "known_error": "In our tests on eleven compounds of Cr to Ni, VASP's U, which acts on other orbitals than our DFT code's, gave the d states 1 to 9 points more of the valence edge, in one made the lowest empty state another band's, and moved the d states' centre up by up to 0.4 eV and the anion's p down by up to 0.6 in the five where those were compared, while another choice of orbitals often changes a share by 10 to 60% of itself."}, "notes": ["Our DFT code projects the states on free atoms' orbitals, made orthogonal by Löwdin's method, and our own script averages over energy, so counts and shares are approximate.", "A shell's centre is the mean energy of the middle 80% of its filled states, over all its element's atoms, and its marks are the means around their 10% and 90% points. Its count includes its share of the bonds, so a formally empty shell has one too.", "What a shell has below the lowest energy that is counted, as in the 2s bands of N, O and F, is left out, so its count can be short.", "Energies are from the valence-band top, and states are counted down to −12 eV, or −17 for Ba 5p. A shell may have gaps between its marks, so its centre is a mean and needn't be a level. Weight in a distant band can pull a mark far out, and the centre too.", "The U lowers the filled states of the shell that it acts on and raises the empty ones, so these figures depend on its size.", "The shares of the highest filled and the lowest empty state are means over any states that are degenerate with them. Those within 0.3 eV can differ, since a flatter band nearby can outweigh that state.", "The rest of the states lies in shells that aren't named, such as most elements' outer s, or in no orbital, as between the atoms. Most metals' empty p shells aren't projected on, so their neighbours' counts and shares take in part of that weight.", "The empty d shell of Ba is projected on for the shares, and not for the counts.", "The d shells of Ba and La are wide enough to take in part of the neighbours' states, so their weight in the filled states can be too high.", "The f shell of La is empty in the free atom, so its count is mixed in from other states, and its weight in the filled states depends much on the projection.", "These states are calculated without spin–orbit coupling, which would split Ba 5p and W 5d.", "The remaining notes are on the crystal's structure and ground state.", "The gap in r²SCAN+U may be too narrow, but a U on Mo or W can also open a gap in a crystal that is really a metal.", "The magnetic orders were compared without spin–orbit coupling, which is strong on W, and can change which is lowest.", "r²SCAN+U can choose the wrong magnetic order, or give one to a crystal that really has none.", "A U can give moments to a compound with one d electron that really has none, as it does the metal SrVO₃, and VO₂, whose ions really pair."], "caution": "The crystal's structure or ground state is in some doubt; see the notes after the results.", "values": {"filled_shells": {"Ba 5p": {"electrons_per_atom": 5.9, "centre_eV": -13.05, "lower_mark_eV": -13.2, "upper_mark_eV": -12.5}, "La 5d": {"electrons_per_atom": 1.3, "centre_eV": -4.38, "lower_mark_eV": -6.2, "upper_mark_eV": -2.6}, "La 4f": {"electrons_per_atom": 0.3, "centre_eV": -3.46, "lower_mark_eV": -5.3, "upper_mark_eV": -2.2}, "W 5d": {"electrons_per_atom": 3.2, "centre_eV": -5.12, "lower_mark_eV": -6.3, "upper_mark_eV": -0.6}, "O 2p": {"electrons_per_atom": 5.0, "centre_eV": -3.91, "lower_mark_eV": -5.8, "upper_mark_eV": -2.6}}, "shares_within_0.3_eV_of_the_valence_band_top_percent": {"W 5d": 51, "O 2p": 35, "Ba 5d": 5, "La 5d": 5, "La 4f": 1, "the rest": 3}, "shares_within_0.3_eV_of_the_conduction_band_bottom_percent": {"W 5d": 60, "La 5d": 19, "O 2p": 10, "Ba 5d": 8, "La 4f": 1, "the rest": 3}, "shares_of_the_highest_filled_state_percent": {"W 5d": 50, "O 2p": 38, "Ba 5d": 6, "La 4f": 3, "the rest": 4}, "shares_of_the_lowest_empty_state_percent": {"W 5d": 61, "La 5d": 22, "Ba 5d": 8, "O 2p": 8, "the rest": 2}}, "structure": {"cell": {"a": 10.447, "b": 6.116, "c": 6.171, "beta": 125.48}, "sites": [["Ba", "4i", 0.2473, 0, 0.7378], ["La", "2a", 0, 0, 0], ["W", "2d", 0, 0.5, 0.5], ["O", "4i", 0.2801, 0, 0.2124], ["O", "8j", 0.038, 0.2669, 0.3101]], "relaxed_in": "r²SCAN+U (U = 3 eV on W)", "starting_structure": "a calculated one from the Alexandria database"}, "ground_state": {"method": "r²SCAN+U", "program": "our DFT code", "energy_above_hull_meV_per_atom": 29, "magnetic_order": "antiferromagnetic"}, "notes_on_the_results": {"notes": ["The highest energy at which Ba 5p holds most of the states is −12.83 eV, and the next band begins 6.00 eV above that.", "The remaining notes are on the crystal's structure and ground state.", "The lowest calculated mixture of competing phases rests on the fitted energy of W, with which that metal's compounds are usually off by 0.1 eV for each of its atoms, and seldom by over 0.3. Alloys and other metal-rich compounds of W are left out in r²SCAN+U, and one of them might lower the mixture.", "The electrons with a U may settle in several states, and this is the lowest that a search found in this cell."]}, "run_times": {"this_property": ["Our DFT code, r²SCAN+U single point with density of states, 2 runs (20 atoms, 48 k-points, 567-point k-mesh for the density of states, spin-polarised): 2.5 to 2.7 min each on 16 vCPUs (AMD EPYC).", "Of these, the runs added for the analysis of the shells (methods run: r²SCAN+U) used 43 vCPU-minutes.", "Of these, the runs added for the analysis of the band edges (methods run: r²SCAN+U) used 39 vCPU-minutes.", "A calculation may also rest on runs that weren't added for it."]}}